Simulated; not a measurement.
{"formula": "Rb2CO3", "space_group": "P2_1/c", "property": "Bader charges", "method": {"name": "r²SCAN, with Bader's analysis of the density", "program": "our DFT code", "known_error": "In our tests on over 100 crystals, our DFT code's and VASP's mean charges of an element differed by 0.01 e in the median, and by about 0.3 e at most, in perchlorates, where our DFT code's match a calculation with all the electrons."}, "notes": ["A Bader charge is not an oxidation state: in a salt it's usually smaller, and in an alloy it also counts how the atoms share the space.", "Our own script averages the atoms' charges, and gives any maximum of the density on a bond between two like atoms of a non-metal or metalloid to those atoms.", "The remaining notes are on the crystal's structure and ground state.", "The gap in r²SCAN is typically 20 to 30% too narrow, by our tests."], "values": {"mean_charges_e": {"Rb": 0.88, "C": 2.3, "O": -1.35}, "mean_basin_volumes_Å3": {"Rb": 25.5, "C": 3.6, "O": 17.3}}, "structure": {"cell": {"a": 5.866, "b": 10.044, "c": 7.399, "beta": 98.32}, "sites": [["Rb", "4e", 0.2371, 0.2258, 0.474], ["Rb", "4e", 0.2596, 0.5824, 0.3102], ["C", "4e", 0.2521, 0.5823, 0.7401], ["O", "4e", 0.089, 0.6332, 0.8177], ["O", "4e", 0.2379, 0.0397, 0.1826], ["O", "4e", 0.4301, 0.6528, 0.7164]], "relaxed_in": "r²SCAN", "starting_structure": "a measured one from the Crystallography Open Database"}, "ground_state": {"method": "r²SCAN", "program": "our DFT code", "energy_above_hull_meV_per_atom": 0, "magnetic_order": "none"}, "run_times": {"this_property": ["Our DFT code, r²SCAN single point with Bader charges (24 atoms, 90 k-points): 19 s on 16 vCPUs (AMD EPYC)."]}}